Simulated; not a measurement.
{"formula": "MgTi2Pd8", "space_group": "C2/m", "property": "electric field gradients and quadrupole couplings", "method": {"name": "r²SCAN", "program": "our DFT code", "known_error": "In our tests on 74 crystals, 83 quadrupole couplings of various elements lay typically 10% from the measured ones, and within 25% four times in five, though small ones can be far off."}, "notes": ["The gradients are for atoms at rest. Vzz is the tensor's principal value of largest size. A coupling is the size of eQVzz/h, for the isotope's tabulated quadrupole moment Q (Stone, IAEA, INDC(NDS)-0833, 2021). A site's number counts its element's sites in the structure's order."], "caution": "Some of these results are doubtful; see the notes after them.", "structure": {"cell": {"a": 13.938, "b": 3.948, "c": 6.342, "beta": 106.93}, "sites": [["Mg", "2a", 0, 0, 0], ["Ti", "4i", 0.2792, 0, 0.3337], ["Pd", "4i", 0.1015, 0, 0.4633], ["Pd", "4i", 0.1794, 0, 0.9165], ["Pd", "4i", 0.3522, 0, 0.7936], ["Pd", "4i", 0.4566, 0, 0.2759]], "relaxed_in": "r²SCAN", "starting_structure": "a calculated one from the Alexandria database"}, "values": {"sites": {"Mg": {"Vzz_1e21_V_per_m2": -0.74, "asymmetry": 0.42, "isotope": "25Mg", "quadrupole_coupling_size_MHz": 3.56, "highest_NQR_line_MHz": 1.04}, "Ti": {"Vzz_1e21_V_per_m2": -0.86, "asymmetry": 0.27, "Vzz_axis": "at 33° to its shortest bond (to Pd)", "isotope": "49Ti", "quadrupole_coupling_size_MHz": 5.13, "highest_NQR_line_MHz": 1.09}, "Pd1": {"Vzz_1e21_V_per_m2": 4.44, "asymmetry": 0.88, "isotope": "105Pd", "quadrupole_coupling_size_MHz": 70.8, "highest_NQR_line_MHz": 19.1}, "Pd2": {"Vzz_1e21_V_per_m2": 4.78, "asymmetry": 0.29, "isotope": "105Pd", "quadrupole_coupling_size_MHz": 76.3, "highest_NQR_line_MHz": 22.5}, "Pd3": {"Vzz_1e21_V_per_m2": -8.46, "asymmetry": 0.54, "isotope": "105Pd", "quadrupole_coupling_size_MHz": 135, "highest_NQR_line_MHz": 38.6}, "Pd4": {"Vzz_1e21_V_per_m2": 5.86, "asymmetry": 0.38, "isotope": "105Pd", "quadrupole_coupling_size_MHz": 93.5, "highest_NQR_line_MHz": 27.3}}}, "ground_state": {"method": "r²SCAN", "program": "our DFT code", "energy_above_hull_meV_per_atom": 80, "magnetic_order": "none"}, "notes_on_the_results": {"notes": ["The gradient at Pd1, Pd2, Pd3 and Pd4 is what is left of large parts that cancel. In our repeats of gradients over 0.3 × 10²¹ V/m² that passed our other checks, our DFT code's and VASP's sizes differed by over a quarter at 3 of 36 sites of Pd and 12 of 55 of Pt.", "At Mg, Pd1, Pd2, Pd3 and Pd4, a coarser mesh of k-points may change the gradient by up to a quarter, or by 0.04 × 10²¹ V/m² where it is small.", "Where the asymmetry is near 1, Vzz's sign and axis say little."]}, "run_times": {"this_property": ["Our DFT code, r²SCAN single point with electric field gradients, 2 runs (11 atoms): 16 s (600 k-points) and 41 s (1,250 k-points) on 16 vCPUs (Intel Xeon)."]}}